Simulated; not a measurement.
{"formula": "CsBr", "space_group": "Pm-3m", "property": "the optical frequencies, with the atoms that move in each", "method": {"name": "lattice dynamics at Γ, starting from the crystal as relaxed in r²SCANh", "program": "our DFT code", "run_in": "r²SCANh", "as_run": ["Our DFT code calculated the vibrations at Γ by perturbation theory in r²SCANh, for the relaxed crystal."], "in_general": "The harmonic frequencies at the zone centre of the primitive cell are calculated in the ground state's own method and magnetic order, for a metal or an insulator. They leave out the longitudinal shift, anharmonicity and the rest of the zone, so they can't show that a crystal is stable. Against 15 or more crystals' measurements, r²SCAN's and HSE06's highest frequency was typically 2 or 3% off, more if soft. Our DFT code gives the force constants, or VASP the forces on displaced atoms, from which our own scripts take them. The scripts impose the crystal's symmetry and the acoustic sum rule, and find the modes."}, "notes": ["Our DFT code calculated the vibrations at Γ by perturbation theory in r²SCANh, for the relaxed crystal."], "values": {"lowest_optical_vibration_at_Γ_in_cm⁻¹": 69, "highest_vibration_at_Γ_without_the_longitudinal_shift_in_cm⁻¹": 69}, "structure": {"cell": {"a": 4.319}, "sites": [["Cs", "1a", 0, 0, 0], ["Br", "1b", 0.5, 0.5, 0.5]], "relaxed_in": "r²SCANh", "starting_structure": "a measured one from the Crystallography Open Database"}, "notes_on_the_results": {"notes": ["Optical vibrations at Γ in cm⁻¹: 69 (×3). Its kinetic energy is 62% Br and 38% Cs. In a polar crystal these are the transverse frequencies.", "Each element's frequency in cm⁻¹, if one of its atoms moved in every primitive cell, all in step, with the other atoms held, as a root mean square over sites and directions: Cs 43 and Br 55. The root mean square of all the frequencies at Γ, with the three acoustic ones as zero, is 49 cm⁻¹."]}, "run_times": {"this_calculation": ["Our DFT code, r²SCANh DFPT Γ-point phonons with their ground state (2 atoms, 108 k-points): 50 s on 16 vCPUs (Intel Xeon)."]}}